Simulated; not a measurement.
{"formula": "CaBi2O5", "space_group": "Pbca", "property": "spin–orbit splittings at the band edges", "method": {"name": "r²SCAN with spin–orbit coupling", "program": "dft", "known_error": "In our tests on 11 semiconductors with no atom heavier than tellurium, r²SCAN's split-off energies were typically 5% under the measured ones (in Carrier and Wei, arXiv:cond-mat/0403409), while its gaps are usually too narrow, and its spin splittings have had only one test against measurement (Sakano et al., arXiv:1205.3005)."}, "notes": ["The bands, and so the gap, were made self-consistent with spin–orbit coupling, with no atom moved.", "The crystal has an inversion, which with time reversal keeps every level twofold, so no band's spins are split."], "caution": "The crystal's structure or ground state is in some doubt; see the notes after the results.", "values": {"r²SCAN_gap_without_the_coupling_eV": 1.03, "r²SCAN_gap_with_the_coupling_eV": 1.05, "valence_top_at": "Γ", "conduction_bottom_at": "Γ", "valence_spin_splitting_meV": 0, "valence_spin_splitting_coefficient_α_eV_Å": 0, "conduction_spin_splitting_meV": 0, "conduction_spin_splitting_coefficient_α_eV_Å": 0}, "structure": {"cell": {"a": 5.641, "b": 16.486, "c": 10.571}, "sites": [["Ca", "8c", 0.0061, 0.0918, 0.1449], ["Bi", "8c", 0.0255, 0.7606, 0.147], ["Bi", "8c", 0.0543, 0.5613, 0.8767], ["O", "8c", 0.0915, 0.1707, 0.6915], ["O", "8c", 0.219, 0.0049, 0.7309], ["O", "8c", 0.1579, 0.0544, 0.4594], ["O", "8c", 0.2516, 0.6851, 0.2688], ["O", "8c", 0.3192, 0.6258, 0.9592]], "relaxed_in": "r²SCAN", "starting_structure": "a calculated one from the Materials Project"}, "ground_state": {"method": "r²SCAN", "program": "dft", "energy_above_hull_meV_per_atom": 8, "magnetic_order": "none"}, "notes_on_the_results": {"notes": ["Without the coupling, neither edge is a threefold level that lies clear of the other bands, so no split-off energy is given.", "The remaining notes are on the crystal's structure and ground state.", "The crystal's relaxation moved far from the starting structure.", "At its size, the gap in r²SCAN is typically 20 to 40% too narrow, by our tests, and can be under half the real one."]}, "run_times": {"this_property": ["r²SCAN+SOC single point with band energies (64 atoms, 12 k-points, with a search for the band edges over many further k-points): 89 s on 16 vCPUs (AMD EPYC)."]}}